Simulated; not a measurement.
{"formula": "Sr(NO3)2", "space_group": "Pa-3", "property": "the electronic and static permittivities, Born charges and optical vibrations at Γ", "method": {"name": "the dielectric response, starting from the crystal as relaxed in HSE06", "program": "our DFT code", "run_in": "HSE06", "as_run": ["Our DFT code calculated the response to a field and the vibrations at Γ by perturbation theory in HSE06, for the relaxed crystal."], "by_quantity": ["birefringence: HSE06, of the electrons alone, at long wavelengths; in size", "refractive index: HSE06, of the electrons alone, at long wavelengths"], "in_general": "Perturbation theory gives the electronic permittivity and, except in most magnets, the Born charges. Where it can't take the ground state's functional, another stands in. Harmonic vibrations give the ions' part. Against measurements, r²SCAN's electronic permittivity was typically 5% off (HSE06's 2%), at worst 31% high or 66% low, and the top frequency 3%. Across 120 crystals, r²SCAN's static permittivity was typically 4% off below 20, and 21% above. Our DFT code gives the electrons' response and force constants. A repeat uses VASP. Our own scripts take slopes where runs give only forces or Berry phases, impose symmetry and sum rules, find the modes, and apply Gonze and Lee's formulas."}, "notes": ["Our DFT code calculated the response to a field and the vibrations at Γ by perturbation theory in HSE06, for the relaxed crystal."], "values": {"electronic_permittivity": 2.35, "static_permittivity": 6.4, "refractive_index": 1.534, "birefringence": 0, "lowest_optical_vibration_at_Γ_in_cm⁻¹": 52, "highest_vibration_at_Γ_without_the_longitudinal_shift_in_cm⁻¹": 1527, "highest_vibration_at_Γ_with_the_longitudinal_shift_in_cm⁻¹": 1547}, "structure": {"cell": {"a": 7.85}, "sites": [["Sr", "4a", 0, 0, 0], ["N", "8c", 0.3417, 0.3417, 0.3417], ["O", "24d", 0.0295, 0.7292, 0.7839]], "relaxed_in": "HSE06", "starting_structure": "a measured one from the Crystallography Open Database"}, "notes_on_the_results": {"notes": ["Electronic permittivity ε∞, with the ions held: 2.35. Well below the gap and above the vibrations, the mean gives a refractive index of 1.534.", "Born charges in e, as means over directions: Sr +2.49 (principal values +2.12, +2.67 and +2.67), N +2.02 (principal values +0.30, +2.88 and +2.88), O −1.09 (principal values −1.92, −0.98 and −0.37).", "Static permittivity, with the ions free and the cell held: 6.40. Of the 4.05 that the ions add to the mean, 1.32 comes from the vibration at 144 cm⁻¹ (kinetic energy 53% O, 33% Sr and 14% N), 0.81 from that at 99 cm⁻¹ (55% Sr and 44% O) and 0.65 from that at 118 cm⁻¹ (57% Sr and 38% O). The lowest vibration that adds 0.1 or more is at 52 cm⁻¹ (51% O and 39% Sr), and adds 0.30. The polar vibrations' mean frequency, weighted by what each adds and taken over inverse squares, is 106 cm⁻¹.", "Optical vibrations at Γ, without the longitudinal shift, run from 52 to 1527 cm⁻¹, and number 105. The lowest one's kinetic energy is 51% O and 39% Sr, and the highest one's 70% N and 29% O. With the field that a long polar wave brings, the highest frequency in any direction is 1547 cm⁻¹."]}, "run_times": {"this_calculation": ["Our DFT code, HSE06 DFPT Γ-point phonons with their ground state (36 atoms, 3×3×3 k-mesh): 26 min on 32 vCPUs (Intel Xeon).", "Our DFT code, HSE06 single point (36 atoms, 2×2×2 k-mesh): 66 s on 16 vCPUs (Intel Xeon).", "Our DFT code, HSE06 DFPT permittivity and Born charges with their ground state (36 atoms, 2×2×2 k-mesh): 4.3 min on 16 vCPUs (Intel Xeon).", "Together these used 15 vCPU-hours."]}}